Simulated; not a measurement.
{"formula": "CsNpF5", "space_group": "C2/c", "property": "refractive index and optical absorption", "method": {"name": "r²SCAN by independent particles, moved to HSE06's gap, without excitons, local fields, phonons or spin–orbit coupling", "program": "dft", "known_error": "We have no test on magnets, and in our tests on 54 other crystals with direct gaps over 1.2 eV, it missed the refractive index measured below the gap by 3% on average."}, "notes": ["Spin–orbit coupling, which is left out, splits a partly filled f shell, and may change the gap and this spectrum markedly.", "The onsets share the error of HSE06's gap. We have no test on such magnets, and in our tests on four magnetic dioxides of actinides HSE06 missed the measured gap by 0.3 eV on average.", "The remaining notes are on the crystal's structure and ground state.", "A partly filled 5f shell has several states in r²SCAN, and a calculation can end in one that is up to 0.1 eV per atom above the lowest, with another gap and another ranking of the magnetic orders.", "The ground state's moments on neptunium are the spins alone, without the orbital moments that spin–orbit coupling brings. The real moments on neptunium, and their order, may be quite different, or they may vanish.", "r²SCAN puts the filled 5f levels of neptunium too high and the empty ones too low, so the real gap may be much wider than r²SCAN's, as it was by 1.5 to 2 eV in our tests of three dioxides.", "r²SCAN can choose the wrong magnetic order, or give one to a crystal that really has none."], "caution": "Some of these results are doubtful; see the notes after them.", "structure": {"cell": {"a": 11.011, "b": 8.293, "c": 9.119, "beta": 113.41}, "sites": [["Cs", "4e", 0, 0.4898, 0.25], ["Np", "4a", 0, 0, 0], ["F", "4e", 0, 0.0154, 0.25], ["F", "8f", 0.0033, 0.2582, 0.9919], ["F", "8f", 0.2088, 0.0048, 0.6008]], "relaxed_in": "r²SCAN", "starting_structure": "a calculated one from the Alexandria database"}, "values": {"refractive_index_at_long_wavelengths": 1.39, "electronic_permittivity": 1.93, "refractive_index_at_589_nm": 1.4, "refractive_index_at_589_nm_by_polarisation": {"along c": 1.37, "along b": 1.41, "perpendicular to the bc plane": 1.41}, "birefringence_at_long_wavelengths": 0.038, "birefringence_at_589_nm": 0.04, "abbe_number": 73, "onset_of_direct_absorption_at_1_per_μm_eV": 5.58, "onset_above_band_gap_eV": 1.47, "onset_of_direct_absorption_at_10_per_μm_eV": 7.94, "direct_absorption_at_589_nm_per_μm": 0, "efficiency_of_an_ideal_solar_cell_0.5_μm_thick_by_direct_absorption_percent": 0.0}, "ground_state": {"method": "r²SCAN", "program": "dft", "energy_above_hull_meV_per_atom": 66, "magnetic_order": "antiferromagnetic"}, "notes_on_the_results": {"notes": ["Every transition is moved up by 2.17 eV, which makes the least direct gap 4.11 eV, as in HSE06. That is also its band gap.", "The transition across r²SCAN's least direct gap, at Γ, is forbidden or nearly so: its Kane energy 2|p|²/m is under 0.01 eV. No transition at that point up to 3.0 eV higher has a mean Kane energy of 1 eV.", "Direct absorption that is under 1 per μm, but can still matter in a thick piece, begins at the least direct gap of 4.11 eV.", "Some polarisation reaches 1 per μm at 5.57 eV, but from 6.03 to 7.75 eV none does, and only at 7.84 eV do they all. The first polarisation lies along c and the last along c, 1° apart. In between, the strongest absorption falls back to 0.00 per μm, at 6.22 eV.", "Up to 11 eV, the mean ε₂, smoothed by 0.1 eV, has peaks of 1.1 at 8.1 eV, 1.9 at 9.3 eV, 1.2 at 9.8 eV and 1.0 at 10.3 eV.", "The shift exceeds the gap that it corrects, so the strength of the absorption near the edge is uncertain. Where that absorption is strong, the index is uncertain too, even at long wavelengths. In a magnet one shift for all transitions is crude, and those within an ion's own shell, which colour many such crystals, are missing. With Np, spin–orbit coupling could lower the edge by anything from almost nothing to about 1.2 eV, and no value from this spectrum is corrected for that. If p, d or f levels of Np form a band edge, spin–orbit coupling mixes them, which can brighten a weak or forbidden transition, though not one that parity forbids, and can shrink the spread between polarisations. r²SCAN misplaces the f levels of Np, so the transitions from or to them are unreliable.", "A weaker band lies below the main absorption, and the onset at 1 per μm may be either's.", "The remaining notes are on the crystal's structure and ground state.", "The crystal lies 66 meV per atom above another structure of this formula, one built by analogy with a form of CsThF₅, in space group C2/c too but with its atoms arranged differently."]}, "run_times": {"this_property": ["HSE06 single point with band energies, 2 runs (14 atoms, 18 k-points, spin-polarised): 4.6 min (bands at 6 k-points) and 16 min (bands at 4 k-points) on 16 vCPUs (Intel Xeon).", "PBEsol+U single point, 2 runs (14 atoms, 9 k-points, spin-polarised): 11 to 13 s each on 4 vCPUs (Intel Xeon).", "PBEsol+U single point (14 atoms, 9 k-points, spin-polarised): 40 s on 16 vCPUs (Intel Xeon).", "PBEsol+U search for the lowest filling of the orbitals (14 atoms, 9 k-points, spin-polarised, light settings): 2.5 min on 4 vCPUs (Intel Xeon).", "r²SCAN single point with independent-particle optics, 2 runs (14 atoms, 128 k-points, spin-polarised): 2.0 min (1 k-point for the optics, 50 empty bands) and 45 min (93 empty bands, k·p interpolation between the k-points) on 16 vCPUs (Intel Xeon).", "Together these used 19 vCPU-hours."]}}